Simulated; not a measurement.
{"formula": "Sc2Co3Pt", "space_group": "R-3m", "property": "orbital make-up of the electronic states", "method": {"name": "r²SCAN, with Löwdin's projections of the states", "program": "our DFT code", "known_error": "In our tests on 61 crystals, our DFT code and VASP agreed within 0.05 eV on a centre and 1 point on a share nine times in ten, but another choice of orbitals often changes a share by 10 to 60% of itself, and typically moves a centre by 0.1 eV, or by 0.3 for an early metal's d and 0.7 for a metal's p."}, "notes": ["Our DFT code projects the states on free atoms' orbitals, made orthogonal by Löwdin's method, and our own script averages over energy, so counts and shares are approximate.", "A shell's centre is the mean energy of the middle 80% of its filled states, over all its element's atoms, and its marks are the means around their 10% and 90% points. Its count includes its share of the bonds, so a formally empty shell has one too.", "Energies are from the Fermi level, and states are counted down to −12 eV, or −17 for Sc 3d. A shell may have gaps between its marks, so its centre is a mean and needn't be a level. Weight in a distant band can pull a mark far out, and the centre too.", "Densities of states are of both spins, and are converged to about 5%, except beside narrow peaks and in dips. Those at the Fermi level are averaged over about 0.1 eV, so beside a steep edge they take in its tail.", "The rest of the states lies in shells that aren't named, such as most elements' outer s, or in no orbital, as between the atoms. Most metals' empty p shells aren't projected on, so their neighbours' counts and shares take in part of that weight.", "The d shell of Sc is wide enough to take in part of the neighbours' states, so its weight in the filled states and at the Fermi level can be too high.", "These states are calculated without spin–orbit coupling, which would split Pt 5d.", "The remaining notes are on the crystal's structure and ground state.", "r²SCAN puts the magnetic metals Cr, Fe and Co too low in energy beside many of their compounds, so one that has been made can seem unstable, most of all where that element is among its competing phases.", "r²SCAN can give a metal moments that are too large, or that the real one lacks, and can choose the wrong order."], "structure": {"cell": {"a": 4.805, "c": 13.248}, "sites": [["Sc", "6c", 0, 0, 0.3855], ["Co", "9d", 0.5, 0, 0.5], ["Pt", "3a", 0, 0, 0]], "relaxed_in": "r²SCAN", "starting_structure": "a calculated one from the Alexandria database"}, "values": {"filled_shells": {"Sc 3d": {"electrons_per_atom": 1.9, "centre_eV": -2.43, "lower_mark_eV": -5.0, "upper_mark_eV": -0.5}, "Co 3d": {"electrons_per_atom": 7.8, "centre_eV": -2.49, "lower_mark_eV": -4.4, "upper_mark_eV": -0.9}, "Pt 5d": {"electrons_per_atom": 9.0, "centre_eV": -4.2, "lower_mark_eV": -5.2, "upper_mark_eV": -1.9}}, "states_at_the_fermi_level_per_eV_per_atom": 0.45, "mean_states_per_eV_per_atom_in_ranges_from_the_fermi_level": {"−1.5 to 0 eV": 0.87, "−0.3 to 0 eV": 0.52, "0 to 0.3 eV": 0.52, "0 to 1.5 eV": 1.0}, "shares_at_the_fermi_level_percent": {"Co 3d": 48, "Sc 3d": 24, "Pt 5d": 6, "the rest": 21}, "states_at_the_fermi_level_per_eV_per_atom_of_its_element": {"Sc 3d": 0.33, "Co 3d": 0.44, "Pt 5d": 0.17}}, "ground_state": {"method": "r²SCAN", "program": "our DFT code", "energy_above_hull_meV_per_atom": 8, "magnetic_order": "ferromagnetic"}, "notes_on_the_results": {"notes": ["Within 1.5 eV of the Fermi level the density of states, per eV and atom and averaged over about 0.1 eV, is highest (1.65) at +1.05 eV. Within 1.5 eV of the Fermi level it is lowest (0.44) at −0.05 eV."]}, "run_times": {"this_property": ["Our DFT code, r²SCAN single point with density of states (6 atoms, 9×9×9 k-mesh, 17×17×17 k-mesh for the density of states, spin-polarised): 36 s on 16 vCPUs (AMD EPYC)."]}}